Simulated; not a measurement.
{"formula": "Cu2GaBS4", "space_group": "I-4", "property": "point defect", "of": {"defect": "interstitial H"}, "method": {"name": "r²SCAN supercell at one k-point, searched from several starting structures in PBEsol, corrected for its size, and set against HSE06's band edges", "program": "VASP 6.6.1, with our DFT code for the band edges and the permittivity, and pydefect 0.10.1 for the correction", "known_error": "Hydrogen's levels were 0.07 eV from measured ones on average in eight semiconductors, though in wide gaps it came out deep where a shallow state is also seen; formation energies were 0.5 eV off for Schottky and Frenkel pairs, nearly all in halides, and a like calculation of neutral oxygen vacancies was 0.8 eV off."}, "notes": ["Charges from +1 to −1 were calculated, in a supercell of 48 atoms whose images lie 9.5 Å apart. There, at one mean-value k-point, away from Γ, VASP relaxed eleven defect structures with PBEsol, and then, with r²SCAN, the best at each charge that the defect held. A relaxation stops, often at its first step in the second functional, once it is predicted to gain under 4 meV more in the first or 8 meV in the second, and that gain is counted. One that runs out of steps may have up to 50 meV left. The size correction (after Kumagai and Oba) uses a static permittivity of 9.4 to 9.7 by axis.", "H₂ is taken as no richer than at 1000 K and 1 bar, and all else is at 0 K. Steam and hydrogen's other gaseous compounds are counted only as solids at 0 K, so in a crystal that hydrogen reduces easily the true formation energy is higher.", "Only its likeliest places were calculated, so a lower one may have been missed. Only the nearest neighbours are listed, so longer bonds may be left out. HSE06 often makes so wide a gap too narrow, by a few tenths of an eV or, in the widest, by over 2 eV, so levels may lie further from one edge or both than is given, and one just inside the true gap may be missed. The edges' error also passes into the formation energies of charged states, and of those with a shallow or localised carrier.", "The remaining notes are on the crystal's structure and ground state.", "r²SCAN puts Cu's and Ag's filled d levels too high, so such a compound's gap is typically 0.6 to 1.1 eV too narrow, and can close."], "caution": "Some of these results are doubtful; see the notes after them.", "values": {"host_band_gap_eV": 3.08, "stable_charges": [1, -1], "transition_levels": [{"charges": "+1/-1", "above_valence_band_eV": 1.16, "below_conduction_band_eV": 1.92}], "formation_energy_with_fermi_level_at_valence_band_top_eV": {"+1": 0.94, "0": 2.34, "-1": 3.27}, "formation_energy_with_fermi_level_in_mid_gap_eV": 1.73, "growth_for_these_energies": {"favours_the_defect": "most", "chemical_potentials_from_elements_at_0_K_eV": {"H": -0.71}, "in_equilibrium_with": ["H₂ gas at 1000 K and 1 bar"]}, "capture_of_a_carrier": {"charge_before": 1, "captures": "electron", "zero_phonon_line_eV": 1.68, "relaxation_energy_eV": 1.46, "mean_phonon_energy_meV": null, "huang_rhys_factor": null, "classical_barrier_to_nonradiative_capture_eV": null, "emission_peak_if_radiative_eV": null, "emission_width_at_300_K_eV": null}}, "structure": {"cell": {"a": 5.138, "c": 9.851}, "sites": [["Cu", "2a", 0, 0, 0], ["Cu", "2c", 0, 0.5, 0.25], ["Ga", "2b", 0, 0, 0.5], ["B", "2d", 0, 0.5, 0.75], ["S", "8g", 0.2185, 0.2778, 0.8627]], "relaxed_in": "r²SCAN", "starting_structure": "a calculated one from the Open Quantum Materials Database"}, "ground_state": {"method": "r²SCAN", "program": "our DFT code", "energy_above_hull_meV_per_atom": 9, "magnetic_order": "none"}, "notes_on_the_results": {"notes": ["Aligned by the mean electrostatic potential, HSE06's valence-band top lies 0.71 eV below r²SCAN's, and its conduction-band bottom 0.16 eV above r²SCAN's, whose gap is 2.20 eV with the supercell's settings. Unless it is said below, a deep level stays put while those edges move, so its depth changes by that edge's shift.", "The level (+1/−1) takes more than one electron at once (negative U), and there the charge 0 lies 0.24 eV higher.", "At a charge of +1, it has 1 S at 1.37 Å. At a charge of −1, it has 1 B at 1.19 Å, and one B atom has moved 1.0 Å towards it.", "At a charge of +1 the defect can capture an electron from the conduction-band bottom, which frees 1.68 eV. The atoms then rearrange, by 7.8 amu^½ Å in mass-weighted distance, and give 1.46 eV to phonons, so the emission peaks at 0.22 eV. Of that relaxation, 0.05 eV is the correction for the cell's size, mostly for the ions' polarisation beyond it. The motion and its forces are only those within the cell. An atom moves by 1.5 Å or more, so that distance is too long if a like site lies nearer. By the forces that set off that motion, the phonons' mean energy is 75 meV, and so the Huang–Rhys factor is 19. That makes the band 0.78 eV wide at half its height in the cold, and 0.83 eV at 300 K. The two states' parabolas cross 0.01 eV up, which is the classical barrier to capture without light. Any error in HSE06's gap passes into these energies. This capture is at the level (+1/0), 1.40 eV above the valence-band top and 1.68 eV below the conduction-band bottom. That isn't among the levels above, since the state at a charge of 0 misses being stable by 0.24 eV where it comes nearest. In that state, with one unpaired electron and 62% of the atoms' spin on two Cu and one H, it has 2 Cu at 1.68 to 1.76 Å. One pair of parabolas doesn't describe so long a move, so the phonons' energy, the Huang–Rhys factor and the barrier can't be trusted. By these energies so much of what the capture frees goes to phonons that it would hardly give light, so its peak and width are only for information. In our tests in GaN, this method's emission peaks were 0.15 to 0.9 eV too low.", "These further numbers aren't settled. At a charge of 0 the search for a trapped hole found one that is bound by 0.50 eV, but only 23% of it lies on its leading atom. The distortion that traps the hole costs 0.29 eV, so that its light would peak at 2.29 eV."]}, "run_times": {"this_property": ["Our DFT code, r²SCAN single point (8 atoms, 75 k-points): 9 s on 4 vCPUs (AMD EPYC).", "Our DFT code, HSE06 single point with band energies (8 atoms, 75 k-points, bands at 5 k-points): 46 s on 16 vCPUs (AMD EPYC).", "Our DFT code, r²SCAN single point with band energies (8 atoms, 128 k-points, bands at 4 k-points): 9 s on 4 vCPUs (AMD EPYC).", "Our DFT code, r²SCAN DFPT Γ-point phonons, permittivity and Born charges with their ground state (8 atoms, 128 k-points, further k-points of its own for the field's response): 21 s on 16 vCPUs (AMD EPYC).", "pydefect, finite-size charge corrections, 18 runs: 2 to 3 s each on 4 vCPUs (AMD EPYC), summing to 46 s.", "Its runs, timed or not, include those on the perfect crystal, and any on an element, but not those behind its hull of competing phases."]}}